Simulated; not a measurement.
{"formula": "Ca2BeN2", "space_group": "I4/mmm", "property": "electric field gradients and quadrupole couplings", "method": {"name": "r²SCAN", "program": "dft", "known_error": "In our tests on 74 crystals, 83 quadrupole couplings of various elements lay typically 10% from the measured ones, and within 25% four times in five, though small ones can be far off."}, "notes": ["The gradients are for atoms at rest. Vzz is the tensor's principal value of largest size. A coupling is the size of eQVzz/h, for the isotope's tabulated quadrupole moment Q (Stone, IAEA, INDC(NDS)-0833, 2021).", "The remaining notes are on the crystal's structure and ground state.", "The gap in r²SCAN is typically 20 to 30% too narrow, by our tests."], "values": {"sites": {"Ca": {"Vzz_1e21_V_per_m2": 4.66, "asymmetry": 0.0, "isotope": "43Ca", "quadrupole_coupling_size_MHz": 4.59, "highest_NQR_line_MHz": 0.984}, "Be": {"Vzz_1e21_V_per_m2": -1.66, "asymmetry": 0.0, "isotope": "9Be", "quadrupole_coupling_size_MHz": 2.12, "highest_NQR_line_MHz": 1.06}, "N": {"Vzz_1e21_V_per_m2": -0.4, "asymmetry": 0.0, "Vzz_axis": "along c (towards a neighbouring Be)", "isotope": "14N", "quadrupole_coupling_size_MHz": 0.2, "highest_NQR_line_MHz": 0.15}}}, "structure": {"cell": {"a": 3.544, "c": 11.504}, "sites": [["Ca", "4e", 0, 0, 0.3442], ["Be", "2a", 0, 0, 0], ["N", "4e", 0, 0, 0.1334]], "relaxed_in": "r²SCAN", "starting_structure": "a calculated one, made by putting other elements into a structure from the Materials Project or the Crystallography Open Database and relaxing it with the learned potential PET-OMat"}, "ground_state": {"method": "r²SCAN", "program": "dft", "energy_above_hull_meV_per_atom": 0, "magnetic_order": "none"}, "notes_on_the_results": {"notes": ["By Löwdin's projections, N's p orbital along the axis of Vzz holds 1.46 electrons, and the two across it 1.44 each on average. These counts move charge from anions to cations, so they compare only between sites with like neighbours, and to about 0.03 electron. In our tests an imbalance of under 0.2 electron followed the gradient poorly."]}, "run_times": {"this_property": ["r²SCAN single point with electric field gradients (5 atoms, 512 k-points): 4 s on 4 vCPUs (Intel Xeon).", "r²SCAN single point (5 atoms, 512 k-points): 3 s on 4 vCPUs (AMD EPYC).", "Together these used 28 vCPU-seconds."]}}